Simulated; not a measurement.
{"formula": "Ag3GeF9", "space_group": "C2/c", "property": "orbital make-up of the electronic states", "method": {"name": "r²SCAN, with Löwdin's projections of the states", "program": "our DFT code", "known_error": "In our tests on 61 crystals, our DFT code and VASP agreed within 0.05 eV on a centre and 1 point on a share nine times in ten, but another choice of orbitals often changes a share by 10 to 60% of itself, and typically moves a centre by 0.1 eV, or by 0.3 for an early metal's d and 0.7 for a metal's p."}, "notes": ["Our DFT code projects the states on free atoms' orbitals, made orthogonal by Löwdin's method, and our own script averages over energy, so counts and shares are approximate.", "A shell's centre is the mean energy of the middle 80% of its filled states, over all its element's atoms, and its marks are the means around their 10% and 90% points. Its count includes its share of the bonds, so a formally empty shell has one too.", "What a shell has below the lowest energy that is counted, as in the 2s bands of N, O and F, is left out, so its count can be short.", "Energies are from the valence-band top, and states are counted down to −12 eV, or −17 for Ge 4s. A shell may have gaps between its marks, so its centre is a mean and needn't be a level. Weight in a distant band can pull a mark far out, and the centre too.", "The shares of the highest filled and the lowest empty state are means over any states that are degenerate with them. Those within 0.3 eV can differ, since a flatter band nearby can outweigh that state.", "The rest of the states lies in shells that aren't named, such as most elements' outer s, or in no orbital, as between the atoms. Most metals' empty p shells aren't projected on, so their neighbours' counts and shares take in part of that weight.", "The remaining notes are on the crystal's structure and ground state.", "r²SCAN can choose the wrong magnetic order, or give one to a crystal that really has none."], "caution": "The crystal's structure or ground state is in some doubt; see the notes after the results.", "values": {"filled_shells": {"Ag 4d": {"electrons_per_atom": 9.5, "centre_eV": -2.05, "lower_mark_eV": -4.6, "upper_mark_eV": -0.8}, "Ge 4s": {"electrons_per_atom": 0.5, "centre_eV": -9.15, "lower_mark_eV": -9.2, "upper_mark_eV": -8.4}, "Ge 4p": {"electrons_per_atom": 0.7, "centre_eV": -6.35, "lower_mark_eV": -6.8, "upper_mark_eV": -4.2}, "F 2p": {"electrons_per_atom": 5.6, "centre_eV": -4.04, "lower_mark_eV": -6.3, "upper_mark_eV": -1.8}}, "shares_within_0.3_eV_of_the_valence_band_top_percent": {"Ag 4d": 65, "F 2p": 31, "the rest": 4}, "shares_within_0.3_eV_of_the_conduction_band_bottom_percent": {"Ag 4d": 60, "F 2p": 36, "the rest": 3}, "shares_of_the_highest_filled_state_percent": {"Ag 4d": 65, "F 2p": 31, "the rest": 4}, "shares_of_the_lowest_empty_state_percent": {"Ag 4d": 61, "F 2p": 35, "Ge 4p": 1, "the rest": 4}}, "structure": {"cell": {"a": 12.953, "b": 6.05, "c": 9.912, "beta": 99.23}, "sites": [["Ag", "4e", 0, 0.449, 0.25], ["Ag", "8f", 0.1931, 0.1129, 0.8158], ["Ge", "4a", 0, 0, 0], ["F", "4c", 0.25, 0.25, 0], ["F", "8f", 0.0435, 0.2169, 0.8951], ["F", "8f", 0.0822, 0.1914, 0.4307], ["F", "8f", 0.1047, 0.0633, 0.1394], ["F", "8f", 0.1622, 0.5049, 0.2245]], "relaxed_in": "r²SCAN", "starting_structure": "a calculated one from the Alexandria database"}, "ground_state": {"method": "r²SCAN", "program": "our DFT code", "energy_above_hull_meV_per_atom": 37, "magnetic_order": "antiferromagnetic"}, "notes_on_the_results": {"notes": ["The remaining notes are on the crystal's structure and ground state.", "Against the structure on which the magnetic orders were first compared, the lowest one's relaxation strains the crystal by up to 1.1% and shifts atoms by up to 0.15 Å.", "Without a U, the gap in r²SCAN of a compound with moments on an open d shell can be several times too narrow."]}, "run_times": {"this_property": ["Our DFT code, r²SCAN single point with density of states (52 atoms, 45 k-points, 270-point k-mesh for the density of states, spin-polarised): 9.4 min on 16 vCPUs (AMD EPYC)."]}}